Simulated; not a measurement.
{"formula": "CaZn9In2", "space_group": "R-3m", "property": "plasma frequency and Fermi velocity", "method": {"name": "r²SCAN", "program": "The DFT code and BoltzTraP2 26.3.1", "known_error": "In our tests on 28 metals, its plasma frequencies missed the measured ones by 13% in the median and were mostly too high, most of all in the magnets Fe and FeSn, at 1.7 and 2.6 times the measured."}, "notes": ["BoltzTraP2 interpolated the bands from 826 irreducible k-points. The sums over the Fermi surface are at 300 K, without spin–orbit coupling. The plasma frequency is Drude's, unscreened. All electrons are taken to have one mean free path λ, which isn't calculated. Correlations that make electrons heavier are left out."], "structure": {"cell": {"a": 5.361, "c": 24.936}, "sites": [["Ca", "3a", 0, 0, 0], ["Zn", "3b", 0, 0, 0.5], ["Zn", "6c", 0, 0, 0.3322], ["Zn", "18h", 0.1657, 0.8343, 0.2496], ["In", "6c", 0, 0, 0.1386]], "relaxed_in": "r²SCAN", "starting_structure": "a calculated one from the Alexandria database"}, "values": {"plasma_frequency_eV": 5.91, "rms_fermi_velocity_1e5_m_per_s": 8.26, "resistivity_times_mean_free_path_1e-16_ohm_m2": 12.7, "lowest_plasma_frequency_eV": 5.45, "highest_plasma_frequency_eV": 6.12, "resistivity_times_mean_free_path_along_best_axis_1e-16_ohm_m2": 11.9, "resistivity_times_mean_free_path_along_worst_axis_1e-16_ohm_m2": 14.8}, "ground_state": {"method": "r²SCAN", "program": "dft", "energy_above_hull_meV_per_atom": 88, "magnetic_order": "none"}, "notes_on_the_results": {"notes": ["The plasma frequency is 6.12 eV in the ab plane and 5.45 along c, with a root mean square of 5.91. On their own k-mesh, these sums have 0.34 states per eV and atom at the Fermi level.", "The resistivity times λ is 11.9 × 10⁻¹⁶ Ω m² in the ab plane and 14.8 along c, with a harmonic mean of 12.7."]}, "run_times": {"this_property": ["r²SCAN single point with band energies (12 atoms, 256 k-points, bands at 48 k-points): 23 s on 4 vCPUs (AMD EPYC).", "r²SCAN single point with band energies, 6 runs (12 atoms, 256 k-points): from 11 s (bands at 290 k-points) to 30 s (bands at 826 k-points) on 16 vCPUs (AMD EPYC), summing to 1.7 min.", "BoltzTraP2, band interpolation and Boltzmann transport, 4 runs (12 atoms, 7 bands): from 9 s (48 irreducible k-points) to 14 s (826 irreducible k-points) on 4 vCPUs (AMD EPYC), summing to 49 s.", "Together these used 33 vCPU-minutes."]}}